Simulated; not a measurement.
{"pair": "Te–Xe", "atomic_numbers": [52, 54], "series": ["Short-range repulsion between Te and another atom", "Short-range repulsion between Xe and another atom"], "about": "The energy of two neutral atoms as they're pushed together, over that of the separate atoms in the same method. It sets how an ion scatters and slows in plasma etching, sputtering and implantation. Each value is that of the lowest electronic state found with the nuclei at rest. A real collision can be too fast to stay in that state, and can eject electrons, and in a solid the neighbours change the last few eV.", "method": "All-electron calculations in PySCF, spin-unrestricted, with scalar relativity (spin-free X2C), Gaussian nuclei, density fitting and no spin–orbit coupling. The basis is Dyall's uncontracted all-electron triple-zeta one, to which we added even-tempered diffuse functions, and d and f functions in its gaps. It has no counterpoise correction. Of the functionals, r²SCAN is the main one, and only ωB97M-V has a term for dispersion.", "search": "At each distance r²SCAN searched the spins and the numbers of filled σ, π, δ and φ orbitals, in the like double-zeta basis, with real orbitals and the symmetry C2v. It moved one electron at a time, tried the neighbouring distances' configurations and orbitals, and tried opposite spins on the two atoms. The other methods ranked up to twelve of its configurations within 2 eV of its lowest, in that basis. Its own lowest few and each of theirs were then run in the triple-zeta basis, where each method gives its lowest. They all start from r²SCAN's orbitals, so they can miss a state that it puts higher or lacks, as where Hartree–Fock would part the two spins further, or slide into another of the same symmetry. No solution's stability was tested, so one may be a saddle point, and too high. For each free atom, up to eight within 2 eV were run in every method. A d-block atom was also run from every high-spin filling of its s and d orbitals, and of their hybrids. Under about 100 eV, Hartree–Fock then made a like search of its own for the pair, and gives the lower of its two results. MP2 and CCSD(T) weren't run on that search's states.", "correlated_methods": "CCSD(T) is unrestricted MP2 in the triple-zeta basis, plus the difference between CCSD(T) and MP2 in the double-zeta one, without its highest empty orbitals. For the pair it's the lowest over the configurations that are lowest in r²SCAN, ωB97M-V or MP2. A run with an amplitude over 0.6 has broken down, and isn't counted, for the pair or for an atom. CCSD(T) also needs the same Hartree–Fock determinant in both bases. So under 100 eV it isn't given where a jump in the difference between their MP2 correlation energies suggests otherwise, as at about 0.2% of points. MP2 and CCSD(T) correlate the outer 34 of the 106 electrons, and are given only at distances where a gap still lies between those and the rest. In MP2 tests of four heavy pairs that freeze shallow shells, that raised the repulsion by up to 4% at 20 to 110 eV, and by up to 16% at a few eV.", "formulas": "ZBL, Kr–C and Molière aren't calculations of this pair. They're the general screened Coulomb formulas that simulators of sputtering and implantation use, with the last two on Firsov's screening length, as in SDTrimSP's manual (Mutzke et al., report IPP 2019-02).", "numerical_checks": "A sample of 89 pairs was searched again, about twice as widely. Atoms with open d shells are the hardest to search, and there is one such atom in 39 of those pairs, and two in 14. Of the sample's 1845 distances, the second search was over 0.05 eV lower at 5 (at worst by 0.08 eV, for Mg–La at 2.2 Å, or 4% of its energy of 2.11 eV), and the first at 4 (at worst by 0.12 eV, for Br–Zr at 2 Å, or 7.1% of its energy of -1.67 eV). At 24 test geometries of 12 pairs, a much finer grid, exact integrals on the same density, and dropping fewer nearly dependent functions each moved r²SCAN's repulsion by at most 0.004 eV, and at most 0.7%.", "lab_check": "This sort of pair hasn't been checked against measurements, which we have only for pairs of noble gases. Pairs of noble gases missed our check against 26 curves of 14 pairs, which were fitted to the scattering of fast beams between 1954 and 1974, and mostly come from one review (Leonas, Sov. Phys. Usp. 15, 266 (1973)). At the middles of those curves, from 0.4 to 78 eV, r²SCAN's closest approach is off by a mean 5.4% (the mark was 5%, the signed mean is +3.7% and the worst 13%), CCSD(T)'s by 5.4% and the ZBL formula's by 9.7%. In its changes between pairs, of a mean 0.61 Å, r²SCAN is off by 21% (the mark was a third), with the right sign in 219 of the 222 over 0.1 Å.", "free_atoms_in_r²SCAN": {"Te": {"spin": 2, "highest_filled_level_eV": -5.5}, "Xe": {"spin": 0, "highest_filled_level_eV": -8.59}}, "energies_eV": [{"distance_Å": 0.35, "r²SCAN": 10051.5, "LDA": 10023.2, "PBE0": 10045.8, "ωB97M-V": 10052.1, "Hartree–Fock": 10070.4, "ZBL": 10521.4, "Kr–C": 9611.2, "Molière": 10929.7}, {"distance_Å": 0.4, "r²SCAN": 7052.1, "LDA": 7026.5, "PBE0": 7048.3, "ωB97M-V": 7054.0, "Hartree–Fock": 7075.8, "ZBL": 7242.2, "Kr–C": 6562.4, "Molière": 7805.9}, {"distance_Å": 0.45, "r²SCAN": 5068.4, "LDA": 5044.8, "PBE0": 5065.0, "ωB97M-V": 5070.2, "Hartree–Fock": 5093.3, "ZBL": 5126.3, "Kr–C": 4601.9, "Molière": 5693.2}, {"distance_Å": 0.5, "r²SCAN": 3743.2, "LDA": 3722.9, "PBE0": 3741.0, "ωB97M-V": 3745.5, "Hartree–Fock": 3768.6, "ZBL": 3711.6, "Kr–C": 3299.1, "Molière": 4216.8}, {"distance_Å": 0.6, "r²SCAN": 2091.5, "LDA": 2075.5, "PBE0": 2091.7, "ωB97M-V": 2096.0, "Hartree–Fock": 2119.4, "ZBL": 2050.8, "Kr–C": 1787.2, "Molière": 2390.4}, {"distance_Å": 0.7, "r²SCAN": 1252.9, "LDA": 1240.2, "PBE0": 1252.9, "ωB97M-V": 1256.5, "Hartree–Fock": 1276.6, "ZBL": 1194.5, "Kr–C": 1021.0, "Molière": 1397.1}, {"distance_Å": 0.8, "r²SCAN": 802.6, "LDA": 792.2, "PBE0": 802.2, "ωB97M-V": 805.2, "Hartree–Fock": 819.5, "MP2": 808.0, "CCSD(T)": 810.8, "ZBL": 723.6, "Kr–C": 606.0, "Molière": 834.2}, {"distance_Å": 0.9, "r²SCAN": 516.4, "LDA": 508.7, "PBE0": 515.6, "ωB97M-V": 517.9, "Hartree–Fock": 527.9, "MP2": 518.8, "CCSD(T)": 520.6, "ZBL": 452.2, "Kr–C": 369.8, "Molière": 506.1}, {"distance_Å": 1.0, "r²SCAN": 335.5, "LDA": 329.5, "PBE0": 334.8, "ωB97M-V": 336.4, "Hartree–Fock": 343.5, "MP2": 336.2, "CCSD(T)": 337.6, "ZBL": 290.1, "Kr–C": 230.3, "Molière": 310.9}, {"distance_Å": 1.1, "r²SCAN": 223.9, "LDA": 219.2, "PBE0": 223.2, "ωB97M-V": 224.4, "Hartree–Fock": 229.5, "MP2": 223.6, "CCSD(T)": 224.9, "ZBL": 190.4, "Kr–C": 145.6, "Molière": 193.0}, {"distance_Å": 1.2, "r²SCAN": 153.4, "LDA": 149.6, "PBE0": 152.9, "ωB97M-V": 153.8, "Hartree–Fock": 157.8, "MP2": 152.8, "CCSD(T)": 153.9, "ZBL": 127.6, "Kr–C": 93.15, "Molière": 120.7}, {"distance_Å": 1.3, "r²SCAN": 107.2, "LDA": 103.9, "PBE0": 106.7, "ωB97M-V": 107.4, "Hartree–Fock": 110.9, "MP2": 106.4, "CCSD(T)": 107.4, "ZBL": 87.07, "Kr–C": 60.14, "Molière": 76.08}, {"distance_Å": 1.4, "r²SCAN": 75.56, "LDA": 72.69, "PBE0": 75.1, "ωB97M-V": 75.7, "Hartree–Fock": 78.81, "MP2": 74.77, "CCSD(T)": 75.74, "ZBL": 60.44, "Kr–C": 39.11, "Molière": 48.22}, {"distance_Å": 1.5, "r²SCAN": 53.3, "LDA": 50.77, "PBE0": 52.89, "ωB97M-V": 53.39, "Hartree–Fock": 56.22, "MP2": 52.59, "CCSD(T)": 53.46, "ZBL": 42.61, "Kr–C": 25.59, "Molière": 30.72}, {"distance_Å": 1.6, "r²SCAN": 37.44, "LDA": 35.21, "PBE0": 37.07, "ωB97M-V": 37.48, "Hartree–Fock": 40.05, "MP2": 36.83, "CCSD(T)": 37.6, "ZBL": 30.45, "Kr–C": 16.82, "Molière": 19.66}, {"distance_Å": 1.8, "r²SCAN": 18.07, "LDA": 16.36, "PBE0": 17.8, "ωB97M-V": 18.09, "Hartree–Fock": 20.21, "MP2": 17.68, "CCSD(T)": 18.26, "ZBL": 16.13, "Kr–C": 7.362, "Molière": 8.144}, {"distance_Å": 2.0, "r²SCAN": 8.466, "LDA": 7.113, "PBE0": 8.268, "ωB97M-V": 8.475, "Hartree–Fock": 10.27, "MP2": 8.236, "CCSD(T)": 8.66, "ZBL": 8.878, "Kr–C": 3.264, "Molière": 3.416}, {"distance_Å": 2.2, "r²SCAN": 3.901, "LDA": 2.779, "PBE0": 3.752, "ωB97M-V": 3.895, "Hartree–Fock": 5.457, "MP2": 3.777, "CCSD(T)": 4.073, "ZBL": 5.034, "Kr–C": 1.462, "Molière": 1.447}, {"distance_Å": 2.4, "r²SCAN": 1.87, "LDA": 0.9, "PBE0": 1.749, "ωB97M-V": 1.837, "Hartree–Fock": 3.23, "MP2": 1.813, "CCSD(T)": 2.001, "ZBL": 2.919, "Kr–C": 0.66, "Molière": 0.618}, {"distance_Å": 2.6, "r²SCAN": 1.076, "LDA": 0.215, "PBE0": 0.97, "ωB97M-V": 1.006, "Hartree–Fock": 2.259, "MP2": 1.057, "CCSD(T)": 1.15, "ZBL": 1.721, "Kr–C": 0.3, "Molière": 0.266}, {"distance_Å": 2.8, "r²SCAN": 0.862, "LDA": 0.087, "PBE0": 0.762, "ωB97M-V": 0.747, "Hartree–Fock": 1.66, "MP2": 0.857, "CCSD(T)": 0.866, "ZBL": 1.027, "Kr–C": 0.137, "Molière": 0.115}, {"distance_Å": 3.0, "r²SCAN": 0.454, "LDA": 0.081, "PBE0": 0.454, "ωB97M-V": 0.503, "Hartree–Fock": 0.987, "MP2": 0.513, "CCSD(T)": 0.594, "ZBL": 0.619, "Kr–C": 0.063, "Molière": 0.05}, {"distance_Å": 3.25, "r²SCAN": 0.165, "LDA": -0.1, "PBE0": 0.174, "ωB97M-V": 0.179, "Hartree–Fock": 0.514, "MP2": 0.197, "CCSD(T)": 0.25, "ZBL": 0.332, "Kr–C": 0.024, "Molière": 0.018}, {"distance_Å": 3.5, "r²SCAN": 0.042, "LDA": -0.139, "PBE0": 0.056, "ωB97M-V": 0.037, "Hartree–Fock": 0.265, "MP2": 0.055, "CCSD(T)": 0.091, "ZBL": 0.18, "Kr–C": 0.009, "Molière": 0.006}, {"distance_Å": 3.75, "r²SCAN": -0.005, "LDA": -0.125, "PBE0": 0.01, "ωB97M-V": -0.018, "Hartree–Fock": 0.135, "MP2": -0.004, "CCSD(T)": 0.02, "ZBL": 0.098, "Kr–C": 0.004, "Molière": 0.002}], "closest_approach": {"about": "The turning point of a head-on collision with that energy in the centre-of-mass frame, by interpolating each method's energies.", "values": [{"energy_eV": 1, "distance_Å": {"r²SCAN": 2.66, "LDA": 2.382, "PBE0": 2.584, "ωB97M-V": 2.603, "Hartree–Fock": 2.995, "MP2": 2.645, "CCSD(T)": 2.694, "ZBL": 2.811, "Kr–C": 2.295, "Molière": 2.287}, "formulas'_errors_in_%_of_r²SCAN's_distance": {"ZBL": 5.7, "Kr–C": -13.7, "Molière": -14.0}, "of_the_methods_but_Hartree–Fock": {"spread_in_%_of_r²SCAN's_distance": 11.7, "against_ZBL": "all stop the atoms closer together"}}, {"energy_eV": 3, "distance_Å": {"r²SCAN": 2.268, "LDA": 2.185, "PBE0": 2.257, "ωB97M-V": 2.267, "Hartree–Fock": 2.436, "MP2": 2.26, "CCSD(T)": 2.283, "ZBL": 2.39, "Kr–C": 2.021, "Molière": 2.03}, "formulas'_errors_in_%_of_r²SCAN's_distance": {"ZBL": 5.3, "Kr–C": -10.9, "Molière": -10.5}, "of_the_methods_but_Hartree–Fock": {"spread_in_%_of_r²SCAN's_distance": 4.3, "against_ZBL": "all stop the atoms closer together"}}, {"energy_eV": 10, "distance_Å": {"r²SCAN": 1.956, "LDA": 1.921, "PBE0": 1.951, "ωB97M-V": 1.957, "Hartree–Fock": 2.008, "MP2": 1.95, "CCSD(T)": 1.962, "ZBL": 1.959, "Kr–C": 1.725, "Molière": 1.753}, "formulas'_errors_in_%_of_r²SCAN's_distance": {"ZBL": 0.1, "Kr–C": -11.8, "Molière": -10.4}, "of_the_methods_but_Hartree–Fock": {"spread_in_%_of_r²SCAN's_distance": 2.1, "against_ZBL": "they disagree on the sign"}}, {"energy_eV": 30, "distance_Å": {"r²SCAN": 1.661, "LDA": 1.643, "PBE0": 1.658, "ωB97M-V": 1.662, "Hartree–Fock": 1.684, "MP2": 1.656, "CCSD(T)": 1.663, "ZBL": 1.605, "Kr–C": 1.462, "Molière": 1.505}, "formulas'_errors_in_%_of_r²SCAN's_distance": {"ZBL": -3.4, "Kr–C": -12.0, "Molière": -9.4}, "of_the_methods_but_Hartree–Fock": {"spread_in_%_of_r²SCAN's_distance": 1.2, "against_ZBL": "all stop the atoms farther apart"}}, {"energy_eV": 100, "distance_Å": {"r²SCAN": 1.32, "LDA": 1.311, "PBE0": 1.318, "ωB97M-V": 1.32, "Hartree–Fock": 1.33, "MP2": 1.317, "CCSD(T)": 1.32, "ZBL": 1.263, "Kr–C": 1.184, "Molière": 1.241}, "formulas'_errors_in_%_of_r²SCAN's_distance": {"ZBL": -4.3, "Kr–C": -10.3, "Molière": -6.0}, "of_the_methods_but_Hartree–Fock": {"spread_in_%_of_r²SCAN's_distance": 0.7, "against_ZBL": "all stop the atoms farther apart"}}, {"energy_eV": 300, "distance_Å": {"r²SCAN": 1.027, "LDA": 1.022, "PBE0": 1.026, "ωB97M-V": 1.028, "Hartree–Fock": 1.033, "MP2": 1.027, "CCSD(T)": 1.028, "ZBL": 0.992, "Kr–C": 0.944, "Molière": 1.007}, "formulas'_errors_in_%_of_r²SCAN's_distance": {"ZBL": -3.4, "Kr–C": -8.1, "Molière": -1.9}, "of_the_methods_but_Hartree–Fock": {"spread_in_%_of_r²SCAN's_distance": 0.6, "against_ZBL": "all stop the atoms farther apart"}}, {"energy_eV": 1000, "distance_Å": {"r²SCAN": 0.75, "LDA": 0.747, "PBE0": 0.75, "ωB97M-V": 0.75, "Hartree–Fock": 0.754, "ZBL": 0.735, "Kr–C": 0.704, "Molière": 0.764}, "formulas'_errors_in_%_of_r²SCAN's_distance": {"ZBL": -2.0, "Kr–C": -6.1, "Molière": 2.0}, "of_the_methods_but_Hartree–Fock": {"spread_in_%_of_r²SCAN's_distance": 0.4, "against_ZBL": "all stop the atoms farther apart"}}, {"energy_eV": 3000, "distance_Å": {"r²SCAN": 0.537, "LDA": 0.536, "PBE0": 0.537, "ωB97M-V": 0.537, "Hartree–Fock": 0.538, "ZBL": 0.535, "Kr–C": 0.515, "Molière": 0.559}, "formulas'_errors_in_%_of_r²SCAN's_distance": {"ZBL": -0.4, "Kr–C": -4.1, "Molière": 4.2}, "of_the_methods_but_Hartree–Fock": {"spread_in_%_of_r²SCAN's_distance": 0.2, "against_ZBL": "all stop the atoms farther apart"}}]}, "momentum_transfer_cross_section": {"about": "The classical scattering integral of 1 − cos θ over the impact area, at that energy in the centre-of-mass frame, by our own quadrature. A calculated curve counts only where it's positive, so the pair's attraction is left out. The nuclear stopping is the energy that the moving atom loses to one at rest, integrated over the impact area, and so is that area times half its loss in a head-on collision. It's for the elements' mean masses, and leaves out electronic stopping.", "values": [{"energy_eV": 100, "area_Å²": {"r²SCAN": 6.34, "LDA": 6.26, "PBE0": 6.33, "ωB97M-V": 6.35, "Hartree–Fock": 6.44, "MP2": 6.31, "CCSD(T)": 6.35, "ZBL": 5.77, "Kr–C": 5.0, "Molière": 5.42}, "formulas'_errors_in_%_of_r²SCAN's_area": {"ZBL": -9.0, "Kr–C": -21.2, "Molière": -14.5}, "nuclear_stopping": {"Te on Xe": {"energy_in_the_laboratory_eV": 197, "eV_Å²": {"r²SCAN": 625.0, "ZBL": 569.0}}, "Xe on Te": {"energy_in_the_laboratory_eV": 203, "eV_Å²": {"r²SCAN": 643.0, "ZBL": 586.0}}}}, {"energy_eV": 300, "area_Å²": {"r²SCAN": 3.94, "LDA": 3.9, "PBE0": 3.93, "ωB97M-V": 3.94, "Hartree–Fock": 3.98, "MP2": 3.93, "CCSD(T)": 3.94, "ZBL": 3.63, "Kr–C": 3.26, "Molière": 3.66}, "formulas'_errors_in_%_of_r²SCAN's_area": {"ZBL": -7.8, "Kr–C": -17.1, "Molière": -6.9}, "nuclear_stopping": {"Te on Xe": {"energy_in_the_laboratory_eV": 592, "eV_Å²": {"r²SCAN": 1160.0, "ZBL": 1070.0}}, "Xe on Te": {"energy_in_the_laboratory_eV": 609, "eV_Å²": {"r²SCAN": 1200.0, "ZBL": 1100.0}}}}, {"energy_eV": 1000, "area_Å²": {"r²SCAN": 2.18, "LDA": 2.16, "PBE0": 2.18, "ωB97M-V": 2.18, "Hartree–Fock": 2.2, "ZBL": 2.05, "Kr–C": 1.88, "Molière": 2.19}, "formulas'_errors_in_%_of_r²SCAN's_area": {"ZBL": -5.9, "Kr–C": -13.8, "Molière": 0.7}, "nuclear_stopping": {"Te on Xe": {"energy_in_the_laboratory_eV": 1972, "eV_Å²": {"r²SCAN": 2150.0, "ZBL": 2020.0}}, "Xe on Te": {"energy_in_the_laboratory_eV": 2029, "eV_Å²": {"r²SCAN": 2210.0, "ZBL": 2080.0}}}}, {"energy_eV": 3000, "area_Å²": {"r²SCAN": 1.15, "LDA": 1.14, "PBE0": 1.15, "ωB97M-V": 1.15, "Hartree–Fock": 1.16, "ZBL": 1.13, "Kr–C": 1.04, "Molière": 1.24}, "formulas'_errors_in_%_of_r²SCAN's_area": {"ZBL": -1.8, "Kr–C": -9.2, "Molière": 7.7}, "nuclear_stopping": {"Te on Xe": {"energy_in_the_laboratory_eV": 5916, "eV_Å²": {"r²SCAN": 3400.0, "ZBL": 3340.0}}, "Xe on Te": {"energy_in_the_laboratory_eV": 6087, "eV_Å²": {"r²SCAN": 3500.0, "ZBL": 3430.0}}}}]}, "electronic_states": {"about": "In r²SCAN. The screening is the energy as a share of the bare nuclei's repulsion. The spin is the excess of electrons with one spin over those with the other, or 2S. Where S² is well over S(S + 1), the determinant mixes several spin states, and its spin needn't be the true ground state's. Other methods' spins are given where their lowest configuration's differs. A dipole is positive if the second atom's end is. The next configuration's energy is over the lowest's, and is given only where one that was run lies within 1 eV. It has to differ in its numbers of σ, π, δ or φ electrons, or of doubly filled orbitals.", "values": [{"distance_Å": 0.35, "screening": 0.087, "electrons": "38 σ, 44 π, 20 δ, 4 φ", "spin": 0, "S²": 0.0, "highest_filled_level_eV": -2.62, "dipole_D": 2.11, "next_configuration_eV": 0.85, "starts_tried": 14}, {"distance_Å": 0.4, "screening": 0.0698, "electrons": "38 σ, 44 π, 20 δ, 4 φ", "spin": 0, "S²": 1.42, "highest_filled_level_eV": -4.48, "dipole_D": 0.45, "spin_in_other_methods": {"Hartree–Fock": 4}, "next_configuration_eV": 0.58, "starts_tried": 10}, {"distance_Å": 0.45, "screening": 0.0564, "electrons": "38 σ, 44 π, 20 δ, 4 φ", "spin": 0, "S²": 0.0, "highest_filled_level_eV": -7.3, "dipole_D": 0.04, "starts_tried": 9}, {"distance_Å": 0.5, "screening": 0.0463, "electrons": "38 σ, 44 π, 20 δ, 4 φ", "spin": 0, "S²": 0.0, "highest_filled_level_eV": -7.5, "dipole_D": -0.32, "starts_tried": 12}, {"distance_Å": 0.6, "screening": 0.031, "electrons": "40 σ, 44 π, 20 δ, 2 φ", "spin": 0, "S²": 1.0, "highest_filled_level_eV": -4.65, "dipole_D": 0.6, "spin_in_other_methods": {"LDA": 2, "PBE0": 2, "ωB97M-V": 2, "Hartree–Fock": 2}, "next_configuration_eV": 0.35, "starts_tried": 27}, {"distance_Å": 0.7, "screening": 0.0217, "electrons": "40 σ, 46 π, 20 δ", "spin": 2, "S²": 2.01, "highest_filled_level_eV": -4.47, "dipole_D": 0.07, "next_configuration_eV": 0.78, "starts_tried": 25}, {"distance_Å": 0.8, "screening": 0.0159, "electrons": "42 σ, 46 π, 18 δ", "spin": 4, "S²": 6.01, "highest_filled_level_eV": -3.78, "dipole_D": -0.7, "next_configuration_eV": 0.38, "starts_tried": 29}, {"distance_Å": 0.9, "screening": 0.0115, "electrons": "42 σ, 48 π, 16 δ", "spin": 0, "S²": 1.01, "highest_filled_level_eV": -3.44, "dipole_D": 0.38, "spin_in_other_methods": {"LDA": 2, "PBE0": 2, "ωB97M-V": 2, "MP2": 2, "CCSD(T)": 2}, "next_configuration_eV": 0.12, "starts_tried": 22}, {"distance_Å": 1.0, "screening": 0.0083, "electrons": "42 σ, 48 π, 16 δ", "spin": 0, "S²": 0.0, "highest_filled_level_eV": -3.6, "dipole_D": 0.98, "starts_tried": 16}, {"distance_Å": 1.1, "screening": 0.00609, "electrons": "42 σ, 48 π, 16 δ", "spin": 0, "S²": 0.0, "highest_filled_level_eV": -3.93, "dipole_D": 1.66, "starts_tried": 11}, {"distance_Å": 1.2, "screening": 0.00455, "electrons": "42 σ, 48 π, 16 δ", "spin": 0, "S²": 0.0, "highest_filled_level_eV": -4.16, "dipole_D": 2.14, "starts_tried": 11}, {"distance_Å": 1.3, "screening": 0.00345, "electrons": "42 σ, 48 π, 16 δ", "spin": 0, "S²": 0.0, "highest_filled_level_eV": -4.31, "dipole_D": 2.42, "starts_tried": 11}, {"distance_Å": 1.4, "screening": 0.00262, "electrons": "42 σ, 48 π, 16 δ", "spin": 0, "S²": 0.0, "highest_filled_level_eV": -4.41, "dipole_D": 2.59, "starts_tried": 6}, {"distance_Å": 1.5, "screening": 0.00198, "electrons": "42 σ, 48 π, 16 δ", "spin": 0, "S²": 0.0, "highest_filled_level_eV": -4.49, "dipole_D": 2.72, "starts_tried": 5}, {"distance_Å": 1.6, "screening": 0.00148, "electrons": "42 σ, 48 π, 16 δ", "spin": 0, "S²": 0.0, "highest_filled_level_eV": -4.57, "dipole_D": 2.85, "starts_tried": 5}, {"distance_Å": 1.8, "screening": 0.000804, "electrons": "42 σ, 48 π, 16 δ", "spin": 0, "S²": 0.0, "highest_filled_level_eV": -4.72, "dipole_D": 3.11, "starts_tried": 5}, {"distance_Å": 2.0, "screening": 0.000419, "electrons": "42 σ, 48 π, 16 δ", "spin": 0, "S²": 0.0, "highest_filled_level_eV": -4.85, "dipole_D": 3.35, "starts_tried": 5}, {"distance_Å": 2.2, "screening": 0.000212, "electrons": "42 σ, 48 π, 16 δ", "spin": 0, "S²": 0.0, "highest_filled_level_eV": -4.95, "dipole_D": 3.51, "starts_tried": 7}, {"distance_Å": 2.4, "screening": 0.000111, "electrons": "42 σ, 48 π, 16 δ", "spin": 0, "S²": 0.0, "highest_filled_level_eV": -5.02, "dipole_D": 3.55, "starts_tried": 7}, {"distance_Å": 2.6, "screening": 6.92e-05, "electrons": "42 σ, 48 π, 16 δ", "spin": 0, "S²": 0.0, "highest_filled_level_eV": -5.09, "dipole_D": 3.47, "next_configuration_eV": 0.76, "starts_tried": 7}, {"distance_Å": 2.8, "screening": 5.97e-05, "electrons": "42 σ, 48 π, 16 δ", "spin": 0, "S²": 0.0, "highest_filled_level_eV": -5.17, "dipole_D": 3.28, "spin_in_other_methods": {"Hartree–Fock": 2}, "next_configuration_eV": 0.07, "starts_tried": 10}, {"distance_Å": 3.0, "screening": 3.37e-05, "electrons": "43 σ, 47 π, 16 δ", "spin": 2, "S²": 2.01, "highest_filled_level_eV": -5.2, "dipole_D": 1.59, "next_configuration_eV": 0.44, "starts_tried": 11}, {"distance_Å": 3.25, "screening": 1.32e-05, "electrons": "43 σ, 47 π, 16 δ", "spin": 2, "S²": 2.01, "highest_filled_level_eV": -5.28, "dipole_D": 1.17, "next_configuration_eV": 0.53, "starts_tried": 11}, {"distance_Å": 3.5, "screening": 3.64e-06, "electrons": "43 σ, 47 π, 16 δ", "spin": 2, "S²": 2.01, "highest_filled_level_eV": -5.35, "dipole_D": 0.8, "next_configuration_eV": 0.29, "starts_tried": 12}, {"distance_Å": 3.75, "screening": -4.43e-07, "electrons": "43 σ, 47 π, 16 δ", "spin": 2, "S²": 2.01, "highest_filled_level_eV": -5.41, "dipole_D": 0.53, "next_configuration_eV": 0.16, "starts_tried": 12}]}, "convergence_with_the_basis": [{"distance_Å": 0.5, "r²SCAN_eV": {"double_zeta": 3798.7, "triple_zeta": 3743.2, "quadruple_zeta": 3710.8}, "triple_over_quadruple_in_%": 0.9}, {"distance_Å": 1.0, "r²SCAN_eV": {"double_zeta": 340.6, "triple_zeta": 335.5, "quadruple_zeta": 334.5}, "triple_over_quadruple_in_%": 0.3}, {"distance_Å": 1.6, "r²SCAN_eV": {"double_zeta": 37.78, "triple_zeta": 37.44, "quadruple_zeta": 37.22}, "triple_over_quadruple_in_%": 0.6}, {"distance_Å": 2.2, "r²SCAN_eV": {"double_zeta": 3.948, "triple_zeta": 3.901, "quadruple_zeta": 3.857}, "triple_over_quadruple_in_%": 1.1}], "against_VASP": {"about": "How close VASP's PAW files can come. These are other runs than those above: r²SCAN without spin and with Fermi smearing of 0.3 eV, for the pair and its atoms, so that both codes treat spin and occupations alike. The values are free energies. VASP had its PBE-made files, a cubic box of 11 Å and the stated cutoff. Its error is against PySCF with all electrons, and includes those of its frozen cores, its overlapping spheres, its cutoff and its box, and that of PySCF's basis. The box's reached 3.5% in tests with Cs, at 3 eV. VASP's error is given as a percentage only where the all-electron repulsion is over 3 eV. A null is a run that didn't converge or finish, as VASP's may not where its spheres overlap far.", "values": [{"distance_Å": 1.1, "all_electrons_eV": 223.9, "VASP_eV": {"Te and Xe at 400 eV": 187.3, "Te_sv_GW and Xe_sv_GW at 900 eV": 233.2}, "error_in_%": {"Te and Xe at 400 eV": -16.3, "Te_sv_GW and Xe_sv_GW at 900 eV": 4.2}}, {"distance_Å": 1.2, "all_electrons_eV": 153.4, "VASP_eV": {"Te and Xe at 400 eV": 141.0, "Te_sv_GW and Xe_sv_GW at 900 eV": 163.8}, "error_in_%": {"Te and Xe at 400 eV": -8.1, "Te_sv_GW and Xe_sv_GW at 900 eV": 6.8}}, {"distance_Å": 1.3, "all_electrons_eV": 107.2, "VASP_eV": {"Te and Xe at 400 eV": 104.9, "Te_sv_GW and Xe_sv_GW at 900 eV": 114.4}, "error_in_%": {"Te and Xe at 400 eV": -2.1, "Te_sv_GW and Xe_sv_GW at 900 eV": 6.8}}, {"distance_Å": 1.4, "all_electrons_eV": 75.54, "VASP_eV": {"Te and Xe at 400 eV": 77.01, "Te_sv_GW and Xe_sv_GW at 900 eV": 79.15}, "error_in_%": {"Te and Xe at 400 eV": 2.0, "Te_sv_GW and Xe_sv_GW at 900 eV": 4.8}}, {"distance_Å": 1.5, "all_electrons_eV": 53.28, "VASP_eV": {"Te and Xe at 400 eV": 55.65, "Te_sv_GW and Xe_sv_GW at 900 eV": 54.52}, "error_in_%": {"Te and Xe at 400 eV": 4.4, "Te_sv_GW and Xe_sv_GW at 900 eV": 2.3}}, {"distance_Å": 1.6, "all_electrons_eV": 37.42, "VASP_eV": {"Te and Xe at 400 eV": 39.58, "Te_sv_GW and Xe_sv_GW at 900 eV": 37.67}, "error_in_%": {"Te and Xe at 400 eV": 5.8, "Te_sv_GW and Xe_sv_GW at 900 eV": 0.7}}, {"distance_Å": 1.8, "all_electrons_eV": 18.05, "VASP_eV": {"Te and Xe at 400 eV": 19.28, "Te_sv_GW and Xe_sv_GW at 900 eV": 17.97}, "error_in_%": {"Te and Xe at 400 eV": 6.8, "Te_sv_GW and Xe_sv_GW at 900 eV": -0.5}}, {"distance_Å": 2.0, "all_electrons_eV": 8.448, "VASP_eV": {"Te and Xe at 400 eV": 9.073, "Te_sv_GW and Xe_sv_GW at 900 eV": 8.385}, "error_in_%": {"Te and Xe at 400 eV": 7.4, "Te_sv_GW and Xe_sv_GW at 900 eV": -0.7}}, {"distance_Å": 2.2, "all_electrons_eV": 3.877, "VASP_eV": {"Te and Xe at 400 eV": 4.204, "Te_sv_GW and Xe_sv_GW at 900 eV": 3.841}, "error_in_%": {"Te and Xe at 400 eV": 8.4, "Te_sv_GW and Xe_sv_GW at 900 eV": -0.9}}, {"distance_Å": 2.4, "all_electrons_eV": 1.817, "VASP_eV": {"Te and Xe at 400 eV": 1.997, "Te_sv_GW and Xe_sv_GW at 900 eV": 1.794}}]}, "run_times": ["a free atom's levels in PySCF, in r²SCAN and then Hartree–Fock, to choose its frozen core, 2 runs (1 atoms): 4 to 5 s each on 16 vCPUs (AMD EPYC).", "all-electron runs of a free atom in PySCF: a search of its configurations in r²SCAN, and then LDA, PBE0, ωB97M-V, Hartree–Fock, MP2 and CCSD(T), 2 runs (1 atoms): 33 to 67 s each on 16 vCPUs (AMD EPYC).", "all-electron runs of the pair at each distance in PySCF: a search of its configurations in r²SCAN, and then LDA, PBE0, ωB97M-V, Hartree–Fock, MP2 and CCSD(T) (2 atoms): 7,051 s on 32 vCPUs (AMD EPYC).", "a search of the pair's configurations, in all-electron Hartree–Fock in PySCF (2 atoms): 889 s on 32 vCPUs (AMD EPYC).", "all-electron r²SCAN single points without spin in PySCF, of the pair and its atoms (2 atoms): 206 s on 16 vCPUs (Intel Xeon)."]}